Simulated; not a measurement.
{"subject": "a clean grain boundary", "material": "W (bcc)", "boundary": "Σ3 (77-8)/(-1-14)[1-10] asymmetric tilt boundary", "method": "Plane-wave PAW DFT in our DFT code, at 0 K, without vibrations or spin–orbit coupling. The cell is a periodic bicrystal of 104 atoms, with two equivalent boundaries about 13 Å apart. r²SCAN relaxed its atoms (to 0.01 eV/Å, from a shaken start in place of the program's test for saddles) and its third vector, with the other two held at r²SCAN's bulk lattice. The boundary's energy is the bicrystal's excess over the perfect crystal, on the same k-points in the plane. The work of separation is the energy to part one boundary into two faces in the same repeat, so it has no plastic work and no larger reconstruction. The faces are as the cut leaves them, and may keep part of the boundary. r²SCAN relaxed the faces on a coarser mesh, and their energy is on the bicrystal's. The values in PBEsol and RPBE are single points on r²SCAN's structures, scaled evenly to each method's own bulk volume. The bicrystal's mesh has 56 k-points, a Gaussian smearing of 0.15 eV is extrapolated to none, and the smooth cutoff's middle is 450 eV in r²SCAN, 450 eV in PBEsol and 450 eV in RPBE. The search for lower electronic states was on for these energies.", "search": "Potentials only proposed the structures. 1,480 trials, many with annealing, varied the grains' slide and the boundary's number of atoms, in repeats of up to 2 coincidence cells. Most ran on the learned potential NEP89, and the learned potential PET-MAD ranked the best. The first two searches, which were independent, ended on the same energy. r²SCAN relaxed 2 candidates, and this is the lowest that ended soundly, or the simplest within 0.003 J/m² plus 0.7% of it. The cut is the weakest that the potential found among 94 flat and wavy ones, with the two weakest compared in r²SCAN.", "lab_check": "This sort missed its lab check, of clean boundaries in metals. The median of three of our higher-energy boundaries stood for a polycrystal. The energies were measured hot, and ours are at 0 K. Works of separation are unchecked.", "our_tests": "These are of samples from all our crystals. Of 62 boundaries searched again, about three times as long and from other seeds, 4 fell by 3 to 5% in energy and no other by over 1%. In 30, grains 1.7 times as thick changed the energy by 1.3% on average (at most 6.5%), and the excess volume by 0.03 Å (10% of its mean). Relaxing 13 again, with no symmetry and the program's own tolerances and test for saddles, left 12 within 0.5%, while one grain of the other transformed. On six, VASP's r²SCAN was within 3% of our DFT code's in the work of separation, and in the energy within 4%, or 0.003 J/m² for a twin of 0.02.", "geometry": {"disorientation_deg": 60.0, "lower_grain's_directions": {"x": "[1-10]", "y": "[-4-4-7]"}, "r²SCAN_lattice_constants_A": [3.169, 3.169, 3.169], "in_series": ["the misorientation of the (111) twin, on other planes through [1-10], at 74.2° (the plane's inclination to (111))"]}, "boundary_energy_J_m2": {"r²SCAN": 1.294, "PBEsol": 1.199, "RPBE": 1.126}, "work_of_separation_J_m2": {"r²SCAN": 6.61, "PBEsol": 6.79, "RPBE": 5.79}, "agreement": "The methods agree on the sign of the boundary's energy, and span 13% of r²SCAN's value. The methods agree on the sign of the work of separation, and span 15% of r²SCAN's value.", "r²SCAN_plain_faces": {"about": "r²SCAN relaxed the perfect crystal's slab, 14 Å thick or more and in its smallest repeat, at the flat cut on this plane that the potential found weakest. Where the grains' planes differ, it's the mean of their two slabs. The work to those faces is the work of that cleaving less the boundary's energy.", "work_of_cleaving_the_perfect_crystal_J_m2": 7.93, "work_of_separation_to_those_faces_J_m2": 6.64}, "r²SCAN_form": {"about": "A bond joins atoms within 3.83 Å. An atom is disturbed if its nearest shells, of twelve or more atoms, lie, as a root mean square, over a tenth of the shortest bond from their places in either grain. A hole's radius is the distance from its middle to the nearest nucleus. Counts are for one boundary.", "excess_volume_A3_per_A2": 0.13, "repeat_in_coincidence_cells": 1, "repeat's_area_A2": 63.9, "the_boundary's_plane_is": "no mirror or glide plane", "disturbed_atoms_per_nm2": 23.5, "net_bonds_missing_per_nm2": 6.3, "bonds_cut_in_separation_per_nm2": 61.0, "shortest_distances_A": {"bicrystal": {"W–W": 2.55}, "bulk": {"W–W": 2.74}}, "roomiest_hole's_radius_A": {"bicrystal": 2.14, "bulk": 1.77}}, "r²SCAN_sites": {"about": "The 12 most disturbed of the boundary's unlike sites, and then the bulk's.", "columns": ["element", "height_over_the_boundary_A", "in_each_repeat", "bonds", "shortest_bond_A", "mean_bond_A", "voronoi_volume_A3", "bader_charge_e"], "rows": [["W", -0.83, 1, 12, 2.55, 2.85, 15.7, -0.13], ["W", -0.05, 1, 14, 2.55, 2.94, 15.8, 0.03], ["W", 0.57, 1, 14, 2.74, 2.95, 16.5, 0.05], ["W", -0.2, 1, 14, 2.74, 2.95, 16.5, 0.01], ["W", -0.96, 1, 14, 2.72, 2.95, 16.4, 0.02], ["W", 0.72, 1, 14, 2.63, 2.95, 16.0, -0.01], ["W", -1.52, 1, 12, 2.56, 2.86, 16.0, -0.14], ["W", -1.76, 1, 14, 2.74, 2.94, 16.2, 0.02], ["W", 1.28, 1, 14, 2.75, 3.01, 18.0, 0.11], ["W", 1.43, 1, 14, 2.66, 2.95, 16.0, 0.0], ["W", 2.16, 1, 13, 2.7, 2.9, 16.0, -0.06], ["W", -0.52, 1, 13, 2.71, 2.98, 17.5, 0.02], ["W", "bulk", null, 14, 2.74, 2.93, 15.9, 0.0]]}, "r²SCAN_other_forms": [{"repeat_in_coincidence_cells": 2, "boundary_energy_J_m2": 1.427, "excess_volume_A3_per_A2": 0.12}], "r²SCAN_structure": {"about": "The relaxed bicrystal, in Cartesian Å. One boundary lies at z = 13.07, and the other at about -1.", "cell": [[4.482, 0.0, 0.0], [-2.241, 14.26, 0.0], [2.241, -1.642, 26.148]], "atoms": ["W 2.24 11.82 0.20", "W 2.24 1.74 0.33", "W 0.00 5.58 0.61", "W 2.24 9.35 0.89", "W 0.00 13.31 1.13", "W 0.00 2.90 1.36", "W 2.24 6.77 1.62", "W 0.00 10.65 1.85", "W 4.48 0.26 2.13", "W 2.24 4.14 2.35", "W 0.00 8.02 2.61", "W 2.24 11.87 2.90", "W 2.24 1.50 3.10", "W 0.00 5.37 3.35", "W 2.24 9.24 3.62", "W 0.00 13.11 3.86", "W 0.00 2.73 4.10", "W 2.24 6.60 4.35", "W 0.00 10.47 4.61", "W 4.48 0.09 4.86", "W 2.24 3.97 5.09", "W 0.00 7.83 5.35", "W 2.24 11.71 5.61", "W 2.24 1.32 5.84", "W 0.00 5.19 6.09", "W 2.24 9.07 6.36", "W 0.00 12.94 6.60", "W 4.48 2.55 6.83", "W 2.24 6.43 7.10", "W 0.00 10.29 7.35", "W 4.48 -0.09 7.58", "W 2.24 3.79 7.83", "W 0.00 7.66 8.09", "W 2.24 11.53 8.35", "W 2.24 1.15 8.58", "W 0.00 5.02 8.82", "W 2.24 8.89 9.09", "W 0.00 12.76 9.34", "W 4.48 2.39 9.54", "W 2.24 6.24 9.83", "W 0.00 10.12 10.09", "W 4.48 -0.26 10.32", "W 2.24 3.61 10.60", "W 0.00 7.49 10.82", "W 2.24 11.36 11.08", "W 2.24 0.95 11.32", "W 4.48 4.91 11.55", "W 2.24 8.68 11.83", "W 0.00 12.52 12.11", "W 4.48 2.44 12.24", "W 2.24 6.06 12.55", "W 0.00 9.85 12.87", "W 4.48 0.01 13.02", "W 0.00 7.19 13.64", "W 2.24 2.30 13.72", "W 2.24 11.75 13.79", "W 4.48 4.51 14.36", "W 2.24 -0.31 14.48", "W 2.24 9.19 14.51", "W 4.48 1.82 15.17", "W 0.00 11.31 15.23", "W 2.24 6.59 15.23", "W 2.24 3.96 15.85", "W 0.00 8.69 15.96", "W 4.48 -0.84 15.97", "W 4.48 6.04 16.66", "W 2.24 1.29 16.68", "W 2.24 10.78 16.73", "W 4.48 3.41 17.39", "W 0.00 12.90 17.44", "W 2.24 8.15 17.46", "W 2.24 5.51 18.16", "W 4.48 0.77 18.17", "W 0.00 10.26 18.21", "W 2.24 2.89 18.87", "W 4.48 7.62 18.94", "W 2.24 12.38 18.94", "W 2.24 0.24 19.65", "W 4.48 5.00 19.66", "W 2.24 9.73 19.72", "W 4.48 2.36 20.39", "W 0.00 11.85 20.43", "W 2.24 7.11 20.43", "W 2.24 4.47 21.13", "W 4.48 -0.28 21.15", "W 4.48 9.21 21.20", "W 2.24 1.84 21.86", "W 2.24 11.33 21.91", "W 4.48 6.58 21.93", "W 2.24 -0.80 22.62", "W 4.48 3.93 22.63", "W 2.24 8.66 22.74", "W 2.24 6.03 23.36", "W 4.48 1.31 23.36", "W 4.48 10.80 23.42", "W 2.24 3.43 24.08", "W 4.48 -1.33 24.12", "W 4.48 8.11 24.23", "W 2.24 0.86 24.80", "W 2.24 10.32 24.87", "W 4.48 5.43 24.95", "W 0.00 12.61 25.57", "W 4.48 2.76 25.72", "W 2.24 6.56 26.04"]}, "run_times": ["search for the boundary's low forms, on the learned potential NEP89 (in LAMMPS) and the learned potential PET-MAD, 2 runs: 473 to 488 s each on 16 vCPUs (Intel Xeon).", "r²SCAN relaxation of the bulk, in our DFT code (1 atoms): 18 s on 16 vCPUs (AMD EPYC).", "r²SCAN relaxation of one form of the boundary, with single points of it and of the perfect crystal, in our DFT code (104 atoms): 1,371 s on 16 vCPUs (Intel Xeon).", "r²SCAN relaxation of one form of the boundary, with single points of it and of the perfect crystal, in our DFT code (212 atoms): 2,062 s on 32 vCPUs (Intel Xeon).", "r²SCAN single points of the bicrystal and the perfect crystal, in our DFT code (104 atoms): 1,956 s on 32 vCPUs (AMD EPYC).", "search for the weakest cut, on the learned potential PET-MAD (104 atoms): 52 s on 16 vCPUs (Intel Xeon).", "r²SCAN relaxation and single point of the cleaved cell, in our DFT code, 2 runs (104 atoms): 1,723 to 2,399 s each on 32 vCPUs (AMD EPYC 9755, Intel Xeon).", "PBEsol relaxation of the bulk, in our DFT code (1 atoms): 13 s on 16 vCPUs (AMD EPYC).", "PBEsol single points of the bicrystal and the perfect crystal, in our DFT code (104 atoms): 3,237 s on 16 vCPUs (Intel Xeon).", "PBEsol single point of the cleaved cell, in our DFT code (104 atoms): 566 s on 32 vCPUs (AMD EPYC).", "RPBE relaxation of the bulk, in our DFT code (1 atoms): 14 s on 16 vCPUs (AMD EPYC).", "RPBE single points of the bicrystal and the perfect crystal, in our DFT code, in which at least one calculation stopped for want of memory: 404 s on 16 vCPUs (Intel Xeon).", "RPBE single points of the bicrystal and the perfect crystal, in our DFT code (104 atoms): 938 s on 32 vCPUs (AMD EPYC).", "RPBE single point of the cleaved cell, in our DFT code (104 atoms): 1,137 s on 32 vCPUs (AMD EPYC 9755).", "r²SCAN single points of the bicrystal and the perfect crystal, in our DFT code, in which at least one calculation stopped for want of memory: 3,390 s on 32 vCPUs (AMD EPYC 9755).", "r²SCAN single points of the bicrystal and the perfect crystal, in our DFT code (212 atoms): 151 s on one H100.", "search for the perfect crystal's weakest flat cut, on the learned potential PET-MAD (57 atoms): 45 s on 8 vCPUs (AMD EPYC).", "r²SCAN relaxation and single point of the cleaved cell, in our DFT code (57 atoms): 540 s on 16 vCPUs (AMD EPYC).", "r²SCAN relaxation and single point of the cleaved cell, in our DFT code (19 atoms): 462 s on 8 vCPUs (Intel Xeon)."]}